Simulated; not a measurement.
{"material": "Si₀.₈₄₃₇₅Ge₀.₁₅₆₂₅/Si₀.₈₇₅Sn₀.₁₂₅ on Si₀.₅Ge₀.₅(001)", "family": "junctions of silicon, germanium and tin", "design": {"substrate": "Si0.5Ge0.5", "face": "001", "first": "Si0.84375Ge0.15625", "second": "Si0.875Sn0.125"}, "junction": "Si₀.₈₄₃₇₅Ge₀.₁₅₆₂₅/Si₀.₈₇₅Sn₀.₁₂₅ on Si₀.₅Ge₀.₅(001)", "substrate": "Si0.5Ge0.5", "face": "001", "method": "VASP. Each layer is strained to the substrate's lattice and relaxed in r²SCAN+rVV10. Its band edges are HSE06's, plus the shift that spin–orbit coupling gives the valence edge in r²SCAN. A superlattice of the two, relaxed in r²SCAN, lines them up. An alloy's conduction edge is the centre of its lowest unfolded valley. Its valence edge comes from the centre of its cell's three top levels, split again by the standard three-band formula, with its parents' calculated splitting under this strain and the cell's own strength of spin–orbit coupling.", "check_against_measurements": {"summary": "Against 19 measured junctions on (001), the barrier for holes missed by 0.10 eV on average, which passed narrowly. Most were measured by only one laboratory each, 17 have pure silicon as one side, and only three differ in tin, by up to 10%. The four barriers for electrons all join silicon to alloys with at most 35% germanium, so those in germanium-rich or tin alloys are unchecked, as are junctions of germanium with its tin alloys, the (110) face and the gaps.", "properties": {"barrier for holes": {"bar": "met", "least_change_taken_as_resolved": "0.2 eV"}, "barrier for electrons": {"bar": "missed, with only four measured junctions against the six needed, though those were 0.05 eV off on average", "least_change_taken_as_resolved": "0.2 eV"}}}, "limits": "The atoms are at rest and the interfaces abrupt. Each layer is taken as coherent and uniform, whether or not it could be grown so. This method's gaps are mostly too small, by up to about 0.3 eV in cubic III–V compounds, 0.5 in cubic II–VI ones and 0.9 in ZnO, so it can close a narrow gap that is really open. Against the centre of the top levels in cells of 256 atoms, in r²SCAN without spin–orbit coupling, an alloy's valence edge was mostly within 0.04 eV, but up to 0.12 too low in alloys of very unlike anions, whose highest, partly localised level lay up to 0.18 above it. The small cell also mixes the valleys, so the conduction edge can lie 0.3 eV above the cell's lowest level, and is then uncertain by about 0.1.", "definition": "A barrier is the step in energy that a carrier meets in passing from the first layer into the second, as the mean of the superlattice's two interfaces. For electrons it is the second layer's conduction edge less the first's, and for holes the first layer's valence edge less the second's.", "barriers_eV": {"HSE06": {"electrons": 0.153, "holes": -0.1}, "HSE06 with spin–orbit coupling": {"electrons": 0.153, "holes": -0.158}}, "alignment_as_calculated": "of type II, with electrons in the first layer and holes in the second, whose edges lie 0.69 eV apart, though its smaller barrier is near enough to zero for the method's error to change the type", "first_layer": {"material": "Si0.84375Ge0.15625", "cell": "one special quasirandom structure of 32 atoms", "unstrained_a_by_Vegards_law_A": 5.466, "mean_strain_in_plane_percent": 1.37, "strain_along_growth_axis_percent": -1.19, "mean_tensile_stress_in_plane_GPa": 2.5, "mean_bond_lengths_A": {"Ge–Ge": 2.448, "Si–Ge": 2.402, "Si–Si": 2.369}, "band_gap_eV": {"HSE06": 0.857, "HSE06 with spin–orbit coupling": 0.849}, "HSE06_valleys_above_conduction_edge_eV": {"Δ": [0.24, 0.24, 0.0], "X": [0.32, 0.32, 0.14], "L": [0.93, 0.93, 0.93, 0.94], "Γ": [2.2]}, "splitting_of_top_two_valence_bands_from_its_parents_under_this_strain_eV": 0.153, "small_cells_own_highest_level_above_the_valence_edge_eV": 0.002, "structure_before_relaxing": {"cell_A": [[7.836, 0.0, 0.0], [0.0, 7.836, 0.0], [0.0, 0.0, 10.793]], "symbols": ["Si", "Si", "Si", "Si", "Si", "Si", "Si", "Si", "Si", "Si", "Si", "Ge", "Si", "Si", "Si", "Ge", "Ge", "Si", "Si", "Si", "Si", "Si", "Si", "Si", "Si", "Ge", "Si", "Si", "Si", "Si", "Si", "Ge"], "positions_A": [[0.0, 0.0, 0.675], [1.959, 0.0, 2.024], [1.959, 1.959, 3.373], [0.0, 1.959, 4.722], [0.0, 0.0, 6.071], [1.959, 0.0, 7.42], [1.959, 1.959, 8.769], [0.0, 1.959, 10.118], [0.0, 3.918, 0.675], [1.959, 3.918, 2.024], [1.959, 5.877, 3.373], [0.0, 5.877, 4.722], [0.0, 3.918, 6.071], [1.959, 3.918, 7.42], [1.959, 5.877, 8.769], [0.0, 5.877, 10.118], [3.918, 0.0, 0.675], [5.877, 0.0, 2.024], [5.877, 1.959, 3.373], [3.918, 1.959, 4.722], [3.918, 0.0, 6.071], [5.877, 0.0, 7.42], [5.877, 1.959, 8.769], [3.918, 1.959, 10.118], [3.918, 3.918, 0.675], [5.877, 3.918, 2.024], [5.877, 5.877, 3.373], [3.918, 5.877, 4.722], [3.918, 3.918, 6.071], [5.877, 3.918, 7.42], [5.877, 5.877, 8.769], [3.918, 5.877, 10.118]]}, "structure_after_relaxing": {"cell_A": [[7.836, 0.0, 0.0], [0.0, 7.836, 0.0], [0.0, 0.0, 10.802]], "symbols": ["Si", "Si", "Si", "Si", "Si", "Si", "Si", "Si", "Si", "Si", "Si", "Ge", "Si", "Si", "Si", "Ge", "Ge", "Si", "Si", "Si", "Si", "Si", "Si", "Si", "Si", "Ge", "Si", "Si", "Si", "Si", "Si", "Ge"], "positions_A": [[0.001, 0.025, 0.696], [1.938, 0.01, 2.05], [1.956, 1.961, 3.391], [0.003, 1.959, 4.738], [0.003, 0.028, 6.097], [1.963, 0.011, 7.422], [1.959, 1.96, 8.773], [0.004, 1.957, 10.124], [0.024, 3.894, 0.675], [1.962, 3.906, 2.029], [1.979, 5.874, 3.359], [0.004, 5.878, 4.736], [-0.0, 3.891, 6.09], [1.959, 3.908, 7.415], [1.954, 5.877, 8.726], [0.004, 5.881, 10.122], [3.918, 0.03, 0.691], [5.898, 0.01, 2.052], [5.881, 1.937, 3.412], [3.915, 1.955, 4.731], [3.915, 0.004, 6.076], [5.874, 0.011, 7.423], [5.877, 1.964, 8.779], [3.914, 1.98, 10.103], [3.894, 3.889, 0.668], [5.874, 3.906, 2.03], [5.857, 5.897, 3.38], [3.915, 5.881, 4.728], [3.918, 3.914, 6.069], [5.877, 3.908, 7.416], [5.882, 5.874, 8.732], [3.914, 5.854, 10.099]]}}, "second_layer": {"material": "Si0.875Sn0.125", "cell": "one special quasirandom structure of 32 atoms", "unstrained_a_by_Vegards_law_A": 5.569, "mean_strain_in_plane_percent": -0.5, "strain_along_growth_axis_percent": 0.27, "mean_tensile_stress_in_plane_GPa": -0.7, "mean_bond_lengths_A": {"Si–Si": 2.368, "Si–Sn": 2.531, "Sn–Sn": 2.689}, "band_gap_eV": {"HSE06": 0.91, "HSE06 with spin–orbit coupling": 0.844}, "HSE06_valleys_above_conduction_edge_eV": {"Δ": [0.0, 0.0, 0.0], "X": [0.04, 0.09, 0.03], "L": [0.81, 0.79, 0.81, 0.79], "Γ": [1.76]}, "splitting_of_top_two_valence_bands_from_its_parents_under_this_strain_eV": 0.041, "small_cells_own_highest_level_above_the_valence_edge_eV": 0.067, "structure_before_relaxing": {"cell_A": [[7.836, 0.0, 0.0], [0.0, 7.836, 0.0], [0.0, 0.0, 11.191]], "symbols": ["Si", "Si", "Si", "Si", "Si", "Si", "Si", "Si", "Si", "Si", "Si", "Si", "Si", "Si", "Si", "Si", "Si", "Si", "Si", "Sn", "Si", "Sn", "Si", "Sn", "Si", "Si", "Si", "Si", "Si", "Si", "Sn", "Si"], "positions_A": [[0.0, 0.0, 0.699], [1.959, 0.0, 2.098], [1.959, 1.959, 3.497], [0.0, 1.959, 4.896], [0.0, 0.0, 6.295], [1.959, 0.0, 7.694], [1.959, 1.959, 9.093], [0.0, 1.959, 10.491], [0.0, 3.918, 0.699], [1.959, 3.918, 2.098], [1.959, 5.877, 3.497], [0.0, 5.877, 4.896], [0.0, 3.918, 6.295], [1.959, 3.918, 7.694], [1.959, 5.877, 9.093], [0.0, 5.877, 10.491], [3.918, 0.0, 0.699], [5.877, 0.0, 2.098], [5.877, 1.959, 3.497], [3.918, 1.959, 4.896], [3.918, 0.0, 6.295], [5.877, 0.0, 7.694], [5.877, 1.959, 9.093], [3.918, 1.959, 10.491], [3.918, 3.918, 0.699], [5.877, 3.918, 2.098], [5.877, 5.877, 3.497], [3.918, 5.877, 4.896], [3.918, 3.918, 6.295], [5.877, 3.918, 7.694], [5.877, 5.877, 9.093], [3.918, 5.877, 10.491]]}, "structure_after_relaxing": {"cell_A": [[7.836, 0.0, 0.0], [0.0, 7.836, 0.0], [0.0, 0.0, 11.168]], "symbols": ["Si", "Si", "Si", "Si", "Si", "Si", "Si", "Si", "Si", "Si", "Si", "Si", "Si", "Si", "Si", "Si", "Si", "Si", "Si", "Sn", "Si", "Sn", "Si", "Sn", "Si", "Si", "Si", "Si", "Si", "Si", "Sn", "Si"], "positions_A": [[0.022, 0.004, 0.698], [1.922, -0.017, 2.123], [1.844, 1.973, 3.37], [0.039, 1.975, 4.827], [0.133, -0.009, 6.123], [1.907, -0.042, 7.674], [1.849, 1.957, 8.968], [0.031, 1.986, 10.481], [0.042, 3.927, 0.721], [1.923, 3.931, 2.121], [1.938, 5.852, 3.49], [0.022, 5.857, 4.851], [0.027, 3.925, 6.224], [1.924, 3.952, 7.681], [1.929, 5.873, 9.11], [0.132, 5.87, 10.598], [3.898, -0.084, 0.828], [5.916, -0.038, 2.096], [5.993, 1.956, 3.394], [3.886, 1.971, 4.837], [3.77, -0.116, 6.258], [5.91, 0.066, 7.575], [6.004, 2.085, 9.06], [3.905, 1.978, 10.483], [3.884, 4.008, 0.85], [5.917, 3.953, 2.098], [5.899, 5.875, 3.518], [3.896, 5.845, 4.865], [3.904, 4.008, 6.358], [5.922, 3.869, 7.58], [5.879, 5.777, 9.222], [3.769, 5.866, 10.614]]}}, "superlattice_before_relaxing": {"cell_A": [[7.836, 0.0, 0.0], [0.0, 7.836, 0.0], [0.0, 0.0, 32.956]], "symbols": ["Si", "Si", "Si", "Si", "Si", "Si", "Si", "Si", "Si", "Si", "Si", "Ge", "Si", "Si", "Si", "Ge", "Ge", "Si", "Si", "Si", "Si", "Si", "Si", "Si", "Si", "Ge", "Si", "Si", "Si", "Si", "Si", "Ge", "Si", "Si", "Si", "Si", "Si", "Si", "Si", "Ge", "Ge", "Si", "Si", "Si", "Si", "Ge", "Si", "Si", "Si", "Si", "Si", "Si", "Si", "Si", "Si", "Si", "Si", "Si", "Si", "Si", "Si", "Si", "Si", "Si", "Si", "Si", "Si", "Sn", "Si", "Sn", "Si", "Sn", "Si", "Si", "Si", "Si", "Si", "Si", "Sn", "Si", "Si", "Si", "Si", "Si", "Si", "Si", "Si", "Si", "Si", "Si", "Si", "Sn", "Si", "Si", "Si", "Si"], "positions_A": [[0.001, 0.025, 0.696], [1.938, 0.01, 2.05], [1.956, 1.961, 3.391], [0.003, 1.959, 4.738], [0.003, 0.028, 6.097], [1.963, 0.011, 7.422], [1.959, 1.96, 8.773], [0.004, 1.957, 10.124], [0.024, 3.894, 0.675], [1.962, 3.906, 2.029], [1.979, 5.874, 3.359], [0.004, 5.878, 4.736], [7.836, 3.891, 6.09], [1.959, 3.908, 7.415], [1.954, 5.877, 8.726], [0.004, 5.881, 10.122], [3.918, 0.03, 0.691], [5.898, 0.01, 2.052], [5.881, 1.937, 3.412], [3.915, 1.955, 4.731], [3.915, 0.004, 6.076], [5.874, 0.011, 7.423], [5.877, 1.964, 8.779], [3.914, 1.98, 10.103], [3.894, 3.889, 0.668], [5.874, 3.906, 2.03], [5.857, 5.897, 3.38], [3.915, 5.881, 4.728], [3.918, 3.914, 6.069], [5.877, 3.908, 7.416], [5.882, 5.874, 8.732], [3.914, 5.854, 10.099], [0.001, 0.025, 11.498], [1.938, 0.01, 12.852], [1.956, 1.961, 14.193], [0.003, 1.959, 15.54], [0.024, 3.894, 11.477], [1.962, 3.906, 12.831], [1.979, 5.874, 14.161], [0.004, 5.878, 15.538], [3.918, 0.03, 11.493], [5.898, 0.01, 12.854], [5.881, 1.937, 14.214], [3.915, 1.955, 15.533], [3.894, 3.889, 11.47], [5.874, 3.906, 12.832], [5.857, 5.897, 14.182], [3.915, 5.881, 15.53], [0.022, 0.004, 16.901], [1.922, 7.819, 18.326], [1.844, 1.973, 19.573], [0.039, 1.975, 21.03], [0.133, 7.827, 22.326], [1.907, 7.795, 23.877], [1.849, 1.957, 25.171], [0.031, 1.986, 26.684], [0.042, 3.927, 16.924], [1.923, 3.931, 18.323], [1.938, 5.852, 19.692], [0.022, 5.857, 21.054], [0.027, 3.925, 22.427], [1.924, 3.952, 23.884], [1.929, 5.873, 25.313], [0.132, 5.87, 26.8], [3.898, 7.752, 17.031], [5.916, 7.798, 18.299], [5.993, 1.956, 19.597], [3.886, 1.971, 21.04], [3.77, 7.721, 22.461], [5.91, 0.066, 23.778], [6.004, 2.085, 25.263], [3.905, 1.978, 26.686], [3.884, 4.008, 17.053], [5.917, 3.953, 18.301], [5.899, 5.875, 19.721], [3.896, 5.845, 21.068], [3.904, 4.008, 22.561], [5.922, 3.869, 23.783], [5.879, 5.777, 25.425], [3.769, 5.866, 26.817], [0.022, 0.004, 28.07], [1.922, 7.819, 29.494], [1.844, 1.973, 30.741], [0.039, 1.975, 32.198], [0.042, 3.927, 28.092], [1.923, 3.931, 29.492], [1.938, 5.852, 30.861], [0.022, 5.857, 32.222], [3.898, 7.752, 28.199], [5.916, 7.798, 29.467], [5.993, 1.956, 30.766], [3.886, 1.971, 32.208], [3.884, 4.008, 28.222], [5.917, 3.953, 29.469], [5.899, 5.875, 30.889], [3.896, 5.845, 32.237]]}, "superlattice_after_relaxing": {"cell_A": [[7.836, 0.0, 0.0], [0.0, 7.836, 0.0], [0.0, 0.0, 32.956]], "symbols": ["Si", "Si", "Si", "Si", "Si", "Si", "Si", "Si", "Si", "Si", "Si", "Ge", "Si", "Si", "Si", "Ge", "Ge", "Si", "Si", "Si", "Si", "Si", "Si", "Si", "Si", "Ge", "Si", "Si", "Si", "Si", "Si", "Ge", "Si", "Si", "Si", "Si", "Si", "Si", "Si", "Ge", "Ge", "Si", "Si", "Si", "Si", "Ge", "Si", "Si", "Si", "Si", "Si", "Si", "Si", "Si", "Si", "Si", "Si", "Si", "Si", "Si", "Si", "Si", "Si", "Si", "Si", "Si", "Si", "Sn", "Si", "Sn", "Si", "Sn", "Si", "Si", "Si", "Si", "Si", "Si", "Sn", "Si", "Si", "Si", "Si", "Si", "Si", "Si", "Si", "Si", "Si", "Si", "Si", "Sn", "Si", "Si", "Si", "Si"], "positions_A": [[-0.013, 0.005, 0.652], [1.92, -0.011, 2.039], [1.958, 1.967, 3.358], [0.004, 1.962, 4.721], [0.004, 0.045, 6.115], [1.965, 0.018, 7.437], [1.962, 1.961, 8.796], [0.006, 1.957, 10.151], [0.015, 3.921, 0.619], [1.941, 3.941, 2.015], [1.947, 5.879, 3.384], [0.006, 5.879, 4.79], [7.837, 3.878, 6.109], [1.961, 3.903, 7.431], [1.954, 5.878, 8.742], [0.005, 5.879, 10.148], [3.929, -0.113, 0.73], [5.915, -0.016, 2.062], [5.875, 1.945, 3.387], [3.912, 1.959, 4.719], [3.912, 0.01, 6.079], [5.87, 0.018, 7.437], [5.874, 1.964, 8.803], [3.913, 1.98, 10.127], [3.896, 4.039, 0.698], [5.89, 3.945, 2.03], [5.884, 5.902, 3.421], [3.909, 5.884, 4.731], [3.916, 3.914, 6.073], [5.874, 3.903, 7.431], [5.882, 5.874, 8.749], [3.913, 5.853, 10.124], [0.004, 0.026, 11.53], [1.942, 0.012, 12.895], [1.956, 1.957, 14.256], [-0.001, 1.95, 15.614], [0.026, 3.89, 11.513], [1.966, 3.898, 12.874], [1.991, 5.871, 14.199], [-0.007, 5.875, 15.536], [3.915, 0.034, 11.521], [5.896, 0.014, 12.881], [5.884, 1.928, 14.266], [3.923, 1.945, 15.599], [3.892, 3.883, 11.501], [5.871, 3.896, 12.868], [5.847, 5.899, 14.199], [3.927, 5.882, 15.58], [0.002, -0.021, 16.943], [1.95, 7.8, 18.283], [1.851, 1.983, 19.502], [0.061, 1.976, 20.998], [0.145, 7.817, 22.286], [1.906, 7.79, 23.857], [1.848, 1.956, 25.15], [0.036, 1.989, 26.666], [-0.016, 3.926, 16.922], [1.951, 3.94, 18.218], [1.973, 5.834, 19.643], [0.031, 5.847, 20.995], [0.036, 3.928, 22.396], [1.923, 3.953, 23.867], [1.93, 5.872, 25.297], [0.139, 5.868, 26.787], [3.923, 7.827, 16.956], [5.895, 7.812, 18.305], [5.992, 1.952, 19.611], [3.867, 1.973, 21.018], [3.766, 7.721, 22.442], [5.918, 0.064, 23.751], [6.006, 2.086, 25.245], [3.9, 1.984, 26.674], [3.94, 3.916, 16.926], [5.893, 3.927, 18.302], [5.871, 5.868, 19.696], [3.894, 5.837, 21.062], [3.902, 4.002, 22.55], [5.928, 3.868, 23.761], [5.878, 5.774, 25.414], [3.761, 5.861, 26.812], [0.024, 0.008, 28.048], [1.913, 7.832, 29.485], [1.832, 1.945, 30.798], [-0.02, 1.954, 32.222], [0.057, 3.926, 28.085], [1.908, 3.927, 29.543], [1.92, 5.893, 30.879], [-0.005, 5.89, 32.255], [3.892, 7.755, 28.186], [5.919, 7.799, 29.438], [6.0, 1.963, 30.718], [3.934, 1.976, 32.195], [3.863, 4.007, 28.233], [5.925, 3.96, 29.437], [5.912, 5.877, 30.859], [3.918, 5.867, 32.191]]}, "run_times": ["r²SCAN+rVV10 relaxation of a strained layer in VASP, 2 runs (32 atoms): 821 to 1,142 s each on 16 vCPUs (Intel Xeon).", "r²SCAN and HSE06 levels of a strained layer in VASP, 2 runs (32 atoms): 625 to 821 s each on 16 vCPUs (AMD EPYC, Intel Xeon).", "r²SCAN levels of a strained layer, without and with spin–orbit coupling, in VASP, 2 runs (32 atoms): 302 to 342 s each on 16 vCPUs (Intel Xeon).", "r²SCAN relaxation of the superlattice in VASP (96 atoms): 623 s on 60 vCPUs (Intel Xeon)."]}